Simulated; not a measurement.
{"formula": "BaSrOTe", "space_group": "Cmcm", "property": "spin–orbit splittings at the band edges", "method": {"name": "r²SCAN with spin–orbit coupling", "program": "dft", "known_error": "In our tests on 11 semiconductors with no atom heavier than tellurium, r²SCAN's split-off energies were typically 5% under the measured ones (in Carrier and Wei, arXiv:cond-mat/0403409), while its gaps are usually too narrow, and its spin splittings have had only one test against measurement (Sakano et al., arXiv:1205.3005)."}, "notes": ["The bands, and so the gap, were made self-consistent with spin–orbit coupling, with no atom moved.", "The crystal has an inversion, which with time reversal keeps every level twofold, so no band's spins are split.", "The remaining notes are on the crystal's structure and ground state.", "The gap in r²SCAN+rVV10 is typically 20 to 30% too narrow, by our tests."], "values": {"r²SCAN_gap_without_the_coupling_eV": 2.61, "r²SCAN_gap_with_the_coupling_eV": 2.51, "valence_top_at": "Γ", "conduction_bottom_at": "Γ", "valence_spin_splitting_meV": 0, "valence_spin_splitting_coefficient_α_eV_Å": 0, "conduction_spin_splitting_meV": 0, "conduction_spin_splitting_coefficient_α_eV_Å": 0}, "structure": {"cell": {"a": 4.48, "b": 14.943, "c": 7.255}, "sites": [["Ba", "4c", 0, 0.3134, 0.25], ["Sr", "4a", 0, 0, 0], ["O", "4c", 0, 0.8941, 0.25], ["Te", "4c", 0, 0.6205, 0.25]], "relaxed_in": "r²SCAN+rVV10", "starting_structure": "a calculated one from the Open Quantum Materials Database"}, "ground_state": {"method": "r²SCAN+rVV10", "program": "dft", "energy_above_hull_meV_per_atom": 96, "magnetic_order": "none"}, "notes_on_the_results": {"notes": ["Without the coupling, neither edge is a threefold level that lies clear of the other bands, so no split-off energy is given.", "The remaining notes are on the crystal's structure and ground state.", "The crystal's relaxation began in space group Pnma with 16 atoms in the primitive cell, and ended within 0.03 Å of the higher symmetry of space group Cmcm."]}, "run_times": {"this_property": ["r²SCAN single point, 2 runs (8 atoms): 13 s (48 k-points) and 23 s (160 k-points) on 4 vCPUs (Intel Xeon).", "r²SCAN single point with band energies, 2 runs (8 atoms, 48 k-points): 23 s (bands at 9 k-points) and 33 s (bands at 70 k-points) on 4 vCPUs (Intel Xeon).", "r²SCAN+SOC single point with band energies (8 atoms, 48 k-points, with a search for the band edges over many further k-points): 18 s on 16 vCPUs (Intel Xeon).", "Together these used 11 vCPU-minutes."]}}